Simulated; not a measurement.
{"material": "amorphous Ti₄₈Ta₂₅Nb₇Te₂₀ oxide", "nominal_atomic_percent": {"Nb": 2.22, "O": 68.35, "Ta": 7.91, "Te": 6.33, "Ti": 15.19}, "how_its_cells_were_made": "The learned potential PET-MAD-S 1.6 cooled 6 melts of about 99 atoms (starting temperature 2900 to 3900 K) at 64 to 86 K/ps, with its pressure corrected to DFT's, to 45% of their starting temperature, and then to 300 K in a few ps. VASP, in r²SCAN+rVV10 without spin, then relaxed each glass's atoms and volume at 0 K. Springs kept the hot anions from pairing. So fast a quench leaves more disorder than a real glass has, and the composition may really crystallise or unmix.", "cell": "Number 1 of 6. One cell's values scatter about the glass's.", "atoms_in_the_cell": {"Nb": 2, "O": 67, "Ta": 8, "Te": 6, "Ti": 15}, "structure": {"method": "A learned potential's quench, last relaxed in r²SCAN+rVV10 by our DFT code.", "cubic_cell_side_angstrom": 10.872, "positions_angstrom": {"Nb": [[4.1, 2.54, 7.68], [7.38, 7.22, 5.26]], "O": [[2.44, 5.34, 6.05], [10.24, 9.01, 3.62], [6.17, 2.51, 7.61], [0.42, 2.97, 1.16], [10.33, 5.08, 8.79], [9.44, 7.77, 8.82], [5.37, 10.77, 6.9], [7.74, 4.2, 8.63], [4.3, 6.31, 9.79], [2.44, 6.13, 0.98], [10.81, 8.65, 0.88], [6.79, 4.12, 0.17], [9.06, 6.68, 4.43], [3.84, 1.86, 5.92], [9.07, 3.55, 3.14], [7.49, 5.68, 2.08], [6.94, 0.26, 4.1], [8.65, 2.33, 0.43], [5.32, 1.55, 0.91], [4.03, 7.27, 6.09], [7.36, 6.51, 10.04], [4.22, 1.09, 8.92], [8.89, 8.49, 6.17], [2.16, 8.58, 2.36], [4.95, 8.77, 8.33], [6.84, 1.25, 9.74], [1.95, 6.62, 8.15], [6.46, 2.79, 4.94], [2.64, 8.78, 10.39], [1.67, 10.54, 4.59], [0.05, 6.54, 2.54], [1.65, 4.64, 3.13], [8.99, 2.62, 5.45], [7.07, 2.41, 2.34], [7.56, 10.4, 1.46], [5.18, 10.08, 10.38], [9.44, 4.86, 0.36], [2.15, 0.85, 10.63], [0.96, 0.02, 2.17], [10.87, 6.14, 6.5], [0.37, 3.52, 6.61], [10.39, 0.01, 5.67], [1.5, 0.7, 7.67], [1.4, 7.39, 4.7], [4.88, 4.35, 6.68], [1.6, 4.52, 9.88], [0.56, 2.29, 4.02], [9.29, 0.85, 3.15], [7.35, 8.33, 3.45], [3.67, 6.4, 3.61], [10.63, 2.43, 9.36], [7.5, 9.72, 8.38], [2.56, 3.46, 7.91], [4.04, 3.84, 4.06], [5.49, 7.8, 0.73], [2.79, 9.28, 6.69], [3.01, 3.26, 1.02], [6.17, 5.81, 5.02], [7.82, 6.34, 7.07], [0.17, 10.39, 10.01], [6.26, 8.58, 5.74], [4.75, 5.09, 1.24], [3.42, 10.44, 1.4], [0.47, 8.66, 6.76], [2.94, 1.48, 3.2], [4.69, 3.64, 9.52], [4.17, 9.83, 4.37]], "Ta": [[1.16, 4.91, 7.75], [4.38, 8.19, 10.05], [3.41, 4.78, 10.78], [6.3, 6.02, 0.74], [1.39, 9.88, 0.61], [1.76, 2.95, 2.45], [8.59, 5.99, 8.73], [2.04, 6.67, 2.74]], "Te": [[9.29, 9.35, 7.83], [6.76, 3.97, 6.41], [6.37, 9.82, 2.88], [4.61, 2.09, 4.16], [9.67, 7.86, 2.18], [10.44, 3.72, 4.88]], "Ti": [[4.61, 9.24, 6.21], [8.31, 3.89, 1.53], [8.03, 1.94, 3.88], [4.11, 0.65, 0.03], [10.76, 3.85, 10.48], [2.2, 7.4, 6.51], [5.9, 10.57, 8.6], [2.83, 10.23, 3.19], [10.5, 7.46, 5.37], [4.06, 5.52, 5.22], [10.69, 0.04, 3.87], [7.26, 1.24, 0.8], [6.54, 3.11, 9.53], [1.2, 10.35, 6.36], [0.88, 1.02, 9.33]]}}, "density": {"method": "The volume that VASP's r²SCAN+rVV10 gave after the learned potential's quench.", "known_error": "It was 4% from the measured density (root mean square) in 45 oxide glasses and dense films.", "g_per_cm3": 5.41}, "thermal_conductivity": {"method": "Calculated by the harmonic theory of Allen and Feldman, in r²SCAN+rVV10 without spin, by our plane-wave PAW DFT code. That relaxed the cell's atoms again at its volume, to 0.003 eV/Å, and found its force constants by perturbation theory, at 500 eV and Γ. They were interpolated to 4×4×4 wavevectors, with the long-ranged forces of the Born charges. A mode's diffusivity sums its couplings to the others by the heat flux, and we gave that sum's delta function a Gaussian's standard deviation of 1.2 meV, which is four spacings of the lower half of the modes. The modes have Bose–Einstein statistics, and the structure is frozen at every temperature. Anharmonicity, the long free paths of sound waves, any electrons' heat and a film's interfaces are left out.", "known_error": "It usually reads low, and it failed its check on films. For about 55 bulk oxide glasses at room temperature, it gave a median 0.8 of the measured value, and 0.65 to 1.1 for eight in ten. About a quarter of those were measured as diffusivities, which we multiplied by our own heat capacities. For 19 oxide and nitride films the median was 0.8 too, but that range was 0.5 to 1.6, and it predicted the changes between one laboratory's films no better than assuming none. In–Zn and In–Ga–Zn oxides read 0.45 to 0.75, and no oxide of Hf or Zr could be checked. Other temperatures are nearly unchecked, and the cold values can be much lower still, as Si₃N₄'s was at 100 K.", "cautions": ["Some of these results are doubtful; see the notes after them."], "at_300_k_w_per_m_k": 0.741, "along_x_y_and_z_at_300_k_w_per_m_k": [0.784, 0.683, 0.756], "by_temperature_w_per_m_k": {"100 K": 0.349, "150 K": 0.493, "200 K": 0.601, "250 K": 0.682, "300 K": 0.741, "400 K": 0.818, "500 K": 0.863, "600 K": 0.891}, "notes_on_the_results": {"cautions": ["In this cell, some interpolated modes away from Γ are imaginary, and are left out."]}}, "dielectric_response": {"method": "Perturbation theory in r²SCAN+rVV10 by our DFT code, on a shifted 2×2×2 mesh, with the ions' part from the harmonic modes at Γ. One soft mode can dominate that part in a cell.", "known_error": "These weren't themselves checked against measurements. In 356 oxide cells both constants were a median 2% above those of a method in VASP, whose static constant erred by about 25% against measured oxides. That one was 1.6 to 1.8 times too high for five of nine films with much La or Zr, and only 0.4 to 0.6 of the four highest measured constants, those of Nb₂O₅, SrTa₂O₆, LaLuO₃ and a bismuth borate.", "electronic_dielectric_constant": 4.88, "static_dielectric_constant": 29.2, "mean_born_charges_e": {"Nb": 6.53, "O": -2.51, "Ta": 6.45, "Te": 4.51, "Ti": 5.1}}, "run_times": ["r²SCAN+rVV10 relaxation, perturbation theory with a field and Allen–Feldman sums in our DFT code (98 atoms): 561 s on 16 vCPUs (AMD EPYC)."]}